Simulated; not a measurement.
{"formula": "La6Ge3I5", "space_group": "C2/m", "property": "optical response and colour of a metal", "method": {"name": "r²SCAN+rVV10", "program": "dft", "known_error": "In our tests on 21 metals, its reflectance near 633 nm missed the measured one by 4 percentage points in the median, but by 19 to 28 in copper, TiN and AuAl₂, and in an earlier test by 38 in VN."}, "notes": ["The spectrum is that of independent particles, without local fields or spin–orbit coupling. The free electrons' damping isn't calculated, but taken as 0.1 eV. The transitions between bands are smeared by 0.1 eV, and their lifetimes, which would smooth peaks and dips, are left out.", "A reflectance is a flat surface's at normal incidence, and the colour is that of its mirror reflection in daylight. They and ε are means over polarisations. The film is free-standing and has that mean ε, and the sunlight is AM1.5G. The sphere is far smaller than the wavelength, and a value for a range is a mean over photon energy.", "r²SCAN+rVV10 misplaces the f levels of La, so the transitions from or to them are unreliable.", "The lowest plasmon is taken as the first energy at which ε₁ rises through zero with an ε₂ under 2, or under 5 if that zero is sharp. The strongest peak of energy loss can lie far higher."], "structure": {"cell": {"a": 19.436, "b": 4.438, "c": 14.962, "beta": 128.15}, "sites": [["La", "4i", 0.0676, 0, 0.7092], ["La", "4i", 0.1837, 0, 0.0523], ["La", "4i", 0.4509, 0, 0.8307], ["Ge", "2a", 0, 0, 0], ["Ge", "4i", 0.3731, 0, 0.1257], ["I", "2d", 0, 0.5, 0.5], ["I", "4i", 0.1311, 0, 0.3803], ["I", "4i", 0.2458, 0, 0.7357]], "relaxed_in": "r²SCAN+rVV10", "starting_structure": "a measured one from the Crystallography Open Database"}, "values": {"unscreened_plasma_energy_of_free_electrons_eV": 1.76, "least_unscreened_plasma_energy_over_polarisations_eV": 0.69, "polarisation_of_plasmon_and_onset": "in the direction in which the crystal conducts best", "lowest_plasmon_eV": 0.61, "interband_onset_eV": 0.66, "width_of_clear_window_above_plasmon_eV": 0.04, "reflectance_percent": {"450 nm": 28, "550 nm": 27, "633 nm": 26, "650 nm": 26}, "permittivity_at_633_nm": {"ε1": 6.7, "ε2": 5.0}, "interband_ε2": {"0.5 eV": 1.1, "0.75 eV": 1.8, "1 eV": 4.5, "1.25 eV": 7.2, "1.5 eV": 5.8, "2 eV": 5.2, "3 eV": 5.6, "5 eV": 6.9}, "colour_CIELAB": {"L*": 59, "a*": 1, "b*": -1, "C*": 1}, "sunlight_absorbed_by_an_opaque_piece_percent": 72, "daylight_through_a_10_nm_film_percent": 56, "width_of_hyperbolic_range_eV": 0.34, "absorption_of_a_small_sphere_in_water_um2_per_um3": {"400 to 700 nm": 12, "700 to 1350 nm": 6.2}, "mean_interband_ε2_from_800_to_2500_nm": 4.3}, "ground_state": {"method": "r²SCAN+rVV10", "program": "dft", "energy_above_hull_meV_per_atom": 0, "magnetic_order": "none"}, "notes_on_the_results": {"notes": ["The free electrons' plasma energy is 1.76 eV (2.2 along b, 2.0 along a and 0.7 perpendicular to the ab plane). The plasmon is given for light polarised in the direction in which the crystal conducts best. With the transitions between bands, the lowest plasmon lies at 0.61 eV, where that polarisation's ε₁ rises through zero and ε₂, with the free electrons' part, is 2.5. With such a loss a zero counts only if its width is under a fifth of its energy, and this one's width is 0.10 eV, which depends on the assumed damping.", "Up to 8 eV, the mean ε₂ of the transitions between bands has local peaks of 7.2 at 1.2 eV, 6.1 at 2.8 eV and 7.4 at 5.2 eV. For light polarised in the direction in which the crystal conducts best, the ε₂ of the transitions between bands first reaches 1 at 0.66 eV. It stays under 1 from the plasmon up to 0.66 eV, which is a clear window of 0.04 eV, less than the transitions are smeared by.", "At 633 nm, depending on the polarisation, the reflectance runs from 23 to 30%, a contrast of 6 points by the unrounded values.", "Between 0.5 and 5 eV, a small sphere of it in water absorbs with its most prominent peak at 0.62 eV, where its cross-section for each volume is 13 μm² per μm³ and ε is −3.5 + 2.3i for the polarisation that absorbs most. By 5 eV that cross-section has risen further, to 34. The sphere's plasmon needs ε₁ near −3.5 and a small ε₂.", "From 0.3 eV, the lowest energy that is looked at, to 0.64 eV the crystal is hyperbolic: ε₁ is negative for one polarisation and positive for another, and in both larger in size than ε₂. The loss matters least at 0.50 eV, where ε is −13 + 4.0i along a and 8.3 + 2.6i perpendicular to the ab plane. Its upper end is set by the negative ε₁, and just beyond it ε is −1.9 + 2.2i along a."]}, "run_times": {"this_property": ["r²SCAN+rVV10 single point with independent-particle optics (14 atoms, 120 k-points, 206 empty bands): 2.8 h on 16 vCPUs (AMD EPYC)."]}}